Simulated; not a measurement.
{"material": "amorphous Ti₀.₈Nd₀.₂O₁.₉ on GaP", "family": "amorphous insulators on silicon, germanium and other cubic channels", "design": {"channel": "GaP", "host": "Ti", "guest": "Nd", "share": 0.2, "nitrogen": 0}, "what": "one periodic stack of amorphous Ti₀.₈Nd₀.₂O₁.₉ and GaP(001), with two interfaces", "formula": "Ga48Nd8Ti32O88P40", "method": "A stack is periodic, with two abrupt interfaces on GaP(001), and has no native oxide, interlayer, hydrogen or fixed charge. Both of the channel's faces end in Ga. The insulator has just enough extra anions to take the electrons of the faces' cut bonds. The insulator was melted and quenched between the faces by the learned potential PET-MAD, with every mass set to 25 u, under restraints that keep the channel whole, its back bonds free of anions, the anions apart and the film unpolarised. Then r²SCAN relaxed it for up to about eight steps at one k-point, with the channel's inner planes held, and lined up the two sides by the potentials at their atoms. The insulator's edges are medians over 6 cells of the glass alone, which PET-MAD quenched and r²SCAN relaxed. They are from PBE0 with 1/ε∞ of exact exchange, in one snapshot of PET-MAD's zero-point and 300 K vibrations. The channel's edges are HSE06's at r²SCAN's lattice, with the valence edge raised as spin–orbit coupling raises r²SCAN's. The code is our DFT code, but for the channel's lattice and spin–orbit shift and the glass's ε∞, which are VASP's.", "check_against_measurements": {"summary": "This method failed its check, against internal photoemission from one group on 12 channels and photoemission from seven groups on silicon. Between channels, a change in the insulator's conduction edge over the channel's valence edge was 0.68 eV off (root mean square), where 0.5 was allowed and predicting no change gives 0.70. A change of insulator was 0.69 eV off for electrons, against 0.64, and 0.87 for holes, against 0.92. Without silica, both were about twice as far off as predicting no change. Against internal photoemission, the conduction edges of insulators other than silica lay 0.5 eV too low on silicon, on average, and 0.5 eV too high on germanium. Barriers for holes were 0.7 eV too high on average, and Al₂O₃'s and HfO₂'s on silicon 0.9 to 2.3 eV too high. Nine of the alloy channels weren't compared, SiGe among them. The channel's gap, which the barrier for electrons subtracts, is unchecked, as are the density, the permittivity and the bonds.", "properties": {}}, "known_limit": "Where our DFT code holds a lanthanide's 4f shell in the core, it uses pslibrary's PAW files with an added f projector. That projector was set by agreement with VASP, so a repeat in VASP isn't wholly independent.", "caveats": ["The potential feels no long-range field, and it sets where the ions near the interface end up, and so the interface's dipole. Melting eight pairs again in r²SCAN moved their mean barriers by up to 0.7 eV, and the standard errors leave that out.", "A stack has a gap if r²SCAN gives it over 0.3 eV at its one k-point. The others are averaged in, and the mean is unsound if they are the majority.", "The learned potential treated Nd as La. DFT has Nd with its 4f shell in the core, so the edges leave out any 4f levels.", "By our own rule, a cell is partly crystallised if its cations' strongest Bragg peak is over half a perfect crystal's. Glassy ones have 0.15 to 0.4 of it, and some lie between.", "The hybrid's gaps of these glasses can miss those of real films by about 2 eV either way. Silica's is 9.9 eV against a measured 8.9 (Afanas'ev and Stesmans, 2000)."], "this_stack": {"electron_barrier_ev": 0.439, "hole_barrier_ev": 2.094, "r2scan_gap_at_one_k_point_ev": 2.031}, "mean_of_all_stacks": {"electron_barrier_ev": 0.307, "hole_barrier_ev": 2.226, "percent_with_a_gap": 100.0}, "partly_crystallised": false, "strongest_bragg_peak_of_the_cations": 0.235, "mean_atom_of_the_channel_faces": {"bonds_to_insulator_anions": 2.062, "bonds_to_insulator_cations": 0.062, "bonds_along_the_face": 0.0, "share_with_under_four_bonds": 0.0}, "largest_force_left_ev_angstrom": 0.282, "quench_ps": 13.8, "structure_from_learned_potential": {"lattice_angstrom": [[10.9, 0.0, 0.0], [0.0, 10.9, 0.0], [0.0, 0.0, 31.217]], "sites_fractional": [["Ga", 0.9955, 0.9774, 0.4298], ["Ga", 0.2595, 0.2635, 0.4442], ["Ga", 0.9632, 0.4809, 0.4389], ["Ga", 0.2514, 0.758, 0.4322], ["Ga", 0.4587, 0.9823, 0.4372], ["Ga", 0.7541, 0.267, 0.4306], ["Ga", 0.4983, 0.4657, 0.4354], ["Ga", 0.7598, 0.7629, 0.4363], ["P", 0.1217, 0.3786, 0.3999], ["P", 0.3599, 0.1253, 0.3934], ["P", 0.1282, 0.8708, 0.3856], ["P", 0.3771, 0.6142, 0.3972], ["P", 0.6225, 0.3707, 0.3852], ["P", 0.8776, 0.1247, 0.3941], ["P", 0.6176, 0.8795, 0.3981], ["P", 0.8665, 0.6223, 0.3913], ["Ga", 0.0036, 0.2505, 0.3509], ["Ga", 0.2488, 0.0013, 0.3466], ["Ga", 0.9962, 0.7444, 0.3477], ["Ga", 0.2471, 0.4994, 0.3513], ["Ga", 0.4926, 0.2417, 0.3483], ["Ga", 0.7476, 0.0012, 0.3506], ["Ga", 0.4997, 0.7457, 0.3517], ["Ga", 0.7475, 0.5001, 0.3466], ["P", 0.125, 0.125, 0.3055], ["P", 0.375, 0.375, 0.3055], ["P", 0.125, 0.625, 0.3055], ["P", 0.375, 0.875, 0.3055], ["P", 0.625, 0.125, 0.3055], ["P", 0.875, 0.375, 0.3055], ["P", 0.625, 0.625, 0.3055], ["P", 0.875, 0.875, 0.3055], ["Ga", 0.0, 0.0, 0.2619], ["Ga", 0.25, 0.25, 0.2619], ["Ga", 0.0, 0.5, 0.2619], ["Ga", 0.25, 0.75, 0.2619], ["Ga", 0.5, 0.0, 0.2619], ["Ga", 0.75, 0.25, 0.2619], ["Ga", 0.5, 0.5, 0.2619], ["Ga", 0.75, 0.75, 0.2619], ["P", 0.125, 0.375, 0.2182], ["P", 0.375, 0.125, 0.2182], ["P", 0.125, 0.875, 0.2182], ["P", 0.375, 0.625, 0.2182], ["P", 0.625, 0.375, 0.2182], ["P", 0.875, 0.125, 0.2182], ["P", 0.625, 0.875, 0.2182], ["P", 0.875, 0.625, 0.2182], ["Ga", 0.0, 0.25, 0.1746], ["Ga", 0.25, 0.0, 0.1746], ["Ga", 0.0, 0.75, 0.1746], ["Ga", 0.25, 0.5, 0.1746], ["Ga", 0.5, 0.25, 0.1746], ["Ga", 0.75, 0.0, 0.1746], ["Ga", 0.5, 0.75, 0.1746], ["Ga", 0.75, 0.5, 0.1746], ["P", 0.125, 0.125, 0.1309], ["P", 0.375, 0.375, 0.1309], ["P", 0.125, 0.625, 0.1309], ["P", 0.375, 0.875, 0.1309], ["P", 0.625, 0.125, 0.1309], ["P", 0.875, 0.375, 0.1309], ["P", 0.625, 0.625, 0.1309], ["P", 0.875, 0.875, 0.1309], ["Ga", 0.001, 0.9973, 0.0877], ["Ga", 0.2591, 0.2436, 0.0873], ["Ga", 0.0006, 0.5001, 0.0882], ["Ga", 0.2516, 0.7512, 0.0865], ["Ga", 0.4981, 0.0004, 0.0857], ["Ga", 0.7475, 0.2503, 0.0872], ["Ga", 0.5055, 0.4958, 0.0855], ["Ga", 0.7513, 0.7464, 0.0873], ["P", 0.1361, 0.3758, 0.0491], ["P", 0.377, 0.1232, 0.0372], ["P", 0.1216, 0.8737, 0.0416], ["P", 0.3839, 0.6281, 0.0443], ["P", 0.6266, 0.365, 0.0374], ["P", 0.8741, 0.1234, 0.0459], ["P", 0.6242, 0.8689, 0.0446], ["P", 0.871, 0.6177, 0.0432], ["Ga", 0.0028, 0.2587, 0.0095], ["Ga", 0.2188, 0.0207, 0.998], ["Ga", 0.0169, 0.7197, 0.0024], ["Ga", 0.2505, 0.5074, 0.0057], ["Ga", 0.5273, 0.2195, 0.9898], ["Ga", 0.7446, 0.9983, 0.0049], ["Ga", 0.5, 0.7531, 0.9978], ["Ga", 0.7807, 0.4677, 0.9978], ["O", 0.7275, 0.0527, 0.5655], ["O", 0.2884, 0.2452, 0.9065], ["O", 0.1341, 0.6095, 0.9845], ["Ti", 0.7393, 0.0769, 0.921], ["O", 0.0074, 0.7946, 0.5437], ["O", 0.2095, 0.8706, 0.6228], ["O", 0.8301, 0.0237, 0.8679], ["O", 0.4477, 0.0579, 0.4909], ["O", 0.5735, 0.3293, 0.6257], ["O", 0.0218, 0.2772, 0.8021], ["O", 0.6079, 0.0959, 0.8793], ["O", 0.3908, 0.4037, 0.6882], ["Ti", 0.9644, 0.14, 0.8307], ["O", 0.7355, 0.1056, 0.6443], ["O", 0.8651, 0.27, 0.7132], ["O", 0.2179, 0.552, 0.6848], ["O", 0.1562, 0.6681, 0.785], ["O", 0.8654, 0.2636, 0.8611], ["Ti", 0.3669, 0.8922, 0.5247], ["O", 0.7089, 0.7022, 0.8793], ["O", 0.0415, 0.4137, 0.6586], ["Ti", 0.2471, 0.0201, 0.82], ["O", 0.3787, 0.5323, 0.7613], ["O", 0.4398, 0.1686, 0.7064], ["O", 0.5091, 0.5228, 0.8946], ["O", 0.9013, 0.8492, 0.4536], ["O", 0.4428, 0.302, 0.8499], ["Ti", 0.8798, 0.0673, 0.6007], ["Ti", 0.1475, 0.7775, 0.5793], ["Ti", 0.7073, 0.4182, 0.6077], ["O", 0.5628, 0.9212, 0.6775], ["O", 0.7426, 0.7889, 0.6951], ["O", 0.635, 0.9231, 0.8083], ["O", 0.9042, 0.964, 0.7002], ["Ti", 0.5149, 0.2116, 0.495], ["Ti", 0.339, 0.8816, 0.9103], ["O", 0.6193, 0.338, 0.729], ["Nd", 0.7088, 0.8301, 0.5645], ["O", 0.2774, 0.2613, 0.6381], ["O", 0.3848, 0.7476, 0.6898], ["Nd", 0.335, 0.6715, 0.8237], ["O", 0.4897, 0.1136, 0.6184], ["O", 0.9199, 0.3803, 0.98], ["Ti", 0.0047, 0.6842, 0.8003], ["O", 0.9958, 0.0952, 0.5589], ["Ti", 0.9097, 0.3959, 0.8204], ["O", 0.0911, 0.645, 0.6107], ["O", 0.4081, 0.8451, 0.961], ["Ti", 0.6031, 0.7808, 0.842], ["O", 0.3534, 0.0315, 0.8713], ["Ti", 0.2373, 0.8392, 0.6787], ["O", 0.3054, 0.4634, 0.952], ["O", 0.0824, 0.0065, 0.4772], ["Ti", 0.6458, 0.591, 0.9174], ["Ti", 0.7544, 0.5305, 0.5008], ["O", 0.9418, 0.5662, 0.491], ["Ti", 0.3746, 0.4202, 0.9021], ["O", 0.9732, 0.7368, 0.9466], ["Ti", 0.7215, 0.2305, 0.7518], ["O", 0.8303, 0.3905, 0.4616], ["O", 0.1065, 0.1513, 0.9806], ["Ti", 0.8901, 0.352, 0.9154], ["O", 0.5619, 0.5968, 0.6996], ["O", 0.6069, 0.6585, 0.9671], ["O", 0.1902, 0.2284, 0.4952], ["Nd", 0.0564, 0.1098, 0.7272], ["O", 0.6069, 0.5085, 0.4774], ["O", 0.1274, 0.7062, 0.4669], ["Ti", 0.4494, 0.1788, 0.8855], ["Ti", 0.4373, 0.2407, 0.6547], ["O", 0.4967, 0.2699, 0.9343], ["Nd", 0.418, 0.3108, 0.7668], ["O", 0.2413, 0.9764, 0.7077], ["O", 0.917, 0.6202, 0.6932], ["O", 0.7336, 0.5154, 0.5574], ["O", 0.9288, 0.4779, 0.8742], ["O", 0.7528, 0.7065, 0.4938], ["Ti", 0.9149, 0.7957, 0.7088], ["O", 0.8353, 0.1121, 0.791], ["O", 0.2184, 0.9955, 0.9393], ["Ti", 0.985, 0.7328, 0.4914], ["O", 0.8241, 0.2037, 0.9365], ["Ti", 0.1282, 0.0927, 0.5224], ["O", 0.1863, 0.2858, 0.7234], ["O", 0.6449, 0.1842, 0.4632], ["O", 0.315, 0.8886, 0.7974], ["O", 0.2762, 0.755, 0.545], ["O", 0.9241, 0.5391, 0.7867], ["Ti", 0.5802, 0.752, 0.6716], ["Nd", 0.4611, 0.9882, 0.744], ["Ti", 0.1485, 0.1769, 0.9211], ["O", 0.9781, 0.1626, 0.6455], ["O", 0.3608, 0.8566, 0.4622], ["O", 0.8131, 0.9519, 0.9517], ["O", 0.0042, 0.7254, 0.8559], ["Nd", 0.9885, 0.8893, 0.9019], ["O", 0.6288, 0.0898, 0.9726], ["Nd", 0.7504, 0.5197, 0.7311], ["O", 0.8045, 0.2855, 0.6003], ["Ti", 0.9021, 0.304, 0.6571], ["O", 0.2525, 0.0013, 0.5454], ["O", 0.5709, 0.2511, 0.5461], ["Ti", 0.6963, 0.0658, 0.8257], ["Ti", 0.0629, 0.5954, 0.6648], ["O", 0.0801, 0.0339, 0.798], ["O", 0.0572, 0.3195, 0.9184], ["O", 0.2685, 0.4989, 0.8673], ["Ti", 0.3913, 0.5687, 0.7072], ["O", 0.3229, 0.1262, 0.7868], ["O", 0.5125, 0.8718, 0.5464], ["Ti", 0.7303, 0.9818, 0.6838], ["O", 0.0817, 0.0907, 0.8754], ["O", 0.6139, 0.72, 0.6188], ["Nd", 0.1025, 0.5801, 0.9106], ["O", 0.8647, 0.9113, 0.6127], ["O", 0.7824, 0.4527, 0.6564], ["Ti", 0.2123, 0.3688, 0.6768], ["O", 0.0864, 0.7668, 0.69], ["O", 0.6811, 0.0684, 0.7277], ["O", 0.5514, 0.6814, 0.8031], ["O", 0.2241, 0.7773, 0.8922], ["O", 0.4138, 0.3332, 0.4626], ["O", 0.771, 0.3643, 0.7893], ["O", 0.597, 0.1696, 0.7933], ["Ti", 0.6292, 0.1651, 0.5954], ["O", 0.9172, 0.7916, 0.7651], ["O", 0.7554, 0.471, 0.9371], ["O", 0.4642, 0.8071, 0.8727]]}, "structure_after_r2scan": {"lattice_angstrom": [[10.9, 0.0, 0.0], [0.0, 10.9, 0.0], [0.0, 0.0, 31.217]], "sites_fractional": [["Ga", 0.9995, 0.9832, 0.4295], ["Ga", 0.2702, 0.2672, 0.4466], ["Ga", 0.9681, 0.4827, 0.4399], ["Ga", 0.2583, 0.7603, 0.4331], ["Ga", 0.4666, 0.9872, 0.4384], ["Ga", 0.7578, 0.2695, 0.432], ["Ga", 0.5067, 0.4729, 0.4369], ["Ga", 0.7685, 0.7689, 0.4388], ["P", 0.1261, 0.3776, 0.4015], ["P", 0.3645, 0.128, 0.3944], ["P", 0.1332, 0.8733, 0.3866], ["P", 0.3802, 0.6153, 0.3976], ["P", 0.6264, 0.3736, 0.3862], ["P", 0.8782, 0.127, 0.394], ["P", 0.6228, 0.8806, 0.3991], ["P", 0.8702, 0.6249, 0.3926], ["Ga", 0.0054, 0.252, 0.3511], ["Ga", 0.2521, 0.0045, 0.347], ["Ga", 0.9992, 0.747, 0.3483], ["Ga", 0.2487, 0.4999, 0.3517], ["Ga", 0.4961, 0.2448, 0.3487], ["Ga", 0.7489, 0.0022, 0.3507], ["Ga", 0.5017, 0.7474, 0.3521], ["Ga", 0.7505, 0.503, 0.3471], ["P", 0.125, 0.125, 0.3055], ["P", 0.375, 0.375, 0.3055], ["P", 0.125, 0.625, 0.3055], ["P", 0.375, 0.875, 0.3055], ["P", 0.625, 0.125, 0.3055], ["P", 0.875, 0.375, 0.3055], ["P", 0.625, 0.625, 0.3055], ["P", 0.875, 0.875, 0.3055], ["Ga", 0.0, 0.0, 0.2619], ["Ga", 0.25, 0.25, 0.2619], ["Ga", 0.0, 0.5, 0.2619], ["Ga", 0.25, 0.75, 0.2619], ["Ga", 0.5, 0.0, 0.2619], ["Ga", 0.75, 0.25, 0.2619], ["Ga", 0.5, 0.5, 0.2619], ["Ga", 0.75, 0.75, 0.2619], ["P", 0.125, 0.375, 0.2182], ["P", 0.375, 0.125, 0.2182], ["P", 0.125, 0.875, 0.2182], ["P", 0.375, 0.625, 0.2182], ["P", 0.625, 0.375, 0.2182], ["P", 0.875, 0.125, 0.2182], ["P", 0.625, 0.875, 0.2182], ["P", 0.875, 0.625, 0.2182], ["Ga", 0.0, 0.25, 0.1746], ["Ga", 0.25, 0.0, 0.1746], ["Ga", 0.0, 0.75, 0.1746], ["Ga", 0.25, 0.5, 0.1746], ["Ga", 0.5, 0.25, 0.1746], ["Ga", 0.75, 0.0, 0.1746], ["Ga", 0.5, 0.75, 0.1746], ["Ga", 0.75, 0.5, 0.1746], ["P", 0.125, 0.125, 0.1309], ["P", 0.375, 0.375, 0.1309], ["P", 0.125, 0.625, 0.1309], ["P", 0.375, 0.875, 0.1309], ["P", 0.625, 0.125, 0.1309], ["P", 0.875, 0.375, 0.1309], ["P", 0.625, 0.625, 0.1309], ["P", 0.875, 0.875, 0.1309], ["Ga", 0.9985, 0.0005, 0.0869], ["Ga", 0.2545, 0.2472, 0.087], ["Ga", 0.9999, 0.5007, 0.0868], ["Ga", 0.2514, 0.7506, 0.0868], ["Ga", 0.4976, 0.0026, 0.0863], ["Ga", 0.7459, 0.2533, 0.086], ["Ga", 0.5035, 0.4974, 0.0854], ["Ga", 0.7502, 0.7485, 0.0873], ["P", 0.1334, 0.3765, 0.0461], ["P", 0.3754, 0.1266, 0.0395], ["P", 0.1231, 0.8741, 0.043], ["P", 0.3819, 0.6284, 0.0438], ["P", 0.6219, 0.3716, 0.0364], ["P", 0.8747, 0.1303, 0.0444], ["P", 0.6246, 0.8745, 0.0452], ["P", 0.8699, 0.6225, 0.0426], ["Ga", 0.0044, 0.26, 0.0028], ["Ga", 0.2257, 0.0176, 0.0001], ["Ga", 0.0174, 0.7266, 0.0022], ["Ga", 0.2483, 0.5101, 0.003], ["Ga", 0.5113, 0.2308, 0.9902], ["Ga", 0.7377, 0.0109, 0.0047], ["Ga", 0.5006, 0.7568, 0.9995], ["Ga", 0.7723, 0.4799, 0.9961], ["O", 0.7492, 0.0653, 0.5673], ["O", 0.2554, 0.2464, 0.899], ["O", 0.128, 0.6109, 0.9842], ["Ti", 0.702, 0.0944, 0.9209], ["O", 0.022, 0.8056, 0.5439], ["O", 0.2437, 0.8844, 0.6239], ["O", 0.7655, 0.0015, 0.8698], ["O", 0.4497, 0.0606, 0.4928], ["O", 0.6002, 0.343, 0.6257], ["O", 0.0422, 0.2857, 0.7992], ["O", 0.5809, 0.1227, 0.8763], ["O", 0.4201, 0.4291, 0.6892], ["Ti", 0.9817, 0.149, 0.8278], ["O", 0.7581, 0.1256, 0.6453], ["O", 0.888, 0.3004, 0.7141], ["O", 0.2476, 0.5797, 0.6857], ["O", 0.1881, 0.6895, 0.7876], ["O", 0.8916, 0.2694, 0.8598], ["Ti", 0.3865, 0.8871, 0.5241], ["O", 0.7308, 0.7404, 0.8846], ["O", 0.07, 0.4381, 0.6599], ["Ti", 0.2727, 0.0219, 0.8128], ["O", 0.4109, 0.5534, 0.7638], ["O", 0.4622, 0.1924, 0.7059], ["O", 0.5144, 0.5504, 0.8932], ["O", 0.9114, 0.8551, 0.455], ["O", 0.4313, 0.3265, 0.8502], ["Ti", 0.9016, 0.0868, 0.6035], ["Ti", 0.1751, 0.8071, 0.577], ["Ti", 0.7349, 0.4314, 0.6083], ["O", 0.5918, 0.9431, 0.6782], ["O", 0.7713, 0.8156, 0.697], ["O", 0.6179, 0.9562, 0.8019], ["O", 0.9315, 0.9902, 0.7044], ["Ti", 0.52, 0.2143, 0.4961], ["Ti", 0.3498, 0.8894, 0.9103], ["O", 0.6418, 0.3666, 0.7286], ["Nd", 0.7364, 0.8485, 0.565], ["O", 0.3013, 0.2902, 0.6385], ["O", 0.4144, 0.7736, 0.6939], ["Nd", 0.3687, 0.6901, 0.8253], ["O", 0.5084, 0.1308, 0.6194], ["O", 0.9017, 0.3797, 0.9802], ["Ti", 0.0343, 0.6957, 0.7995], ["O", 0.0171, 0.1138, 0.5611], ["Ti", 0.9384, 0.4063, 0.8211], ["O", 0.1107, 0.6784, 0.6122], ["O", 0.4094, 0.8456, 0.9622], ["Ti", 0.6265, 0.8221, 0.8443], ["O", 0.3414, 0.0369, 0.8681], ["Ti", 0.2646, 0.859, 0.6798], ["O", 0.3018, 0.4787, 0.9481], ["O", 0.0808, 0.0359, 0.4756], ["Ti", 0.6543, 0.6173, 0.9169], ["Ti", 0.7653, 0.5392, 0.501], ["O", 0.9506, 0.5687, 0.4919], ["Ti", 0.3811, 0.445, 0.8982], ["O", 0.9828, 0.7567, 0.9467], ["Ti", 0.7374, 0.2579, 0.7528], ["O", 0.8344, 0.3937, 0.4629], ["O", 0.1098, 0.1374, 0.9828], ["Ti", 0.8926, 0.3573, 0.9155], ["O", 0.5952, 0.6228, 0.7032], ["O", 0.6141, 0.6699, 0.9685], ["O", 0.2215, 0.2291, 0.5005], ["Nd", 0.0933, 0.1335, 0.725], ["O", 0.6175, 0.5273, 0.4766], ["O", 0.1366, 0.7144, 0.4694], ["Ti", 0.4218, 0.1961, 0.8839], ["Ti", 0.46, 0.2638, 0.6548], ["O", 0.4661, 0.2768, 0.9349], ["Nd", 0.4363, 0.33, 0.7647], ["O", 0.2624, 0.0015, 0.7069], ["O", 0.9437, 0.6444, 0.6942], ["O", 0.7471, 0.524, 0.5576], ["O", 0.9597, 0.479, 0.8772], ["O", 0.7708, 0.7184, 0.4976], ["Ti", 0.9424, 0.82, 0.711], ["O", 0.8409, 0.1185, 0.7972], ["O", 0.2406, 0.0058, 0.9408], ["Ti", 0.9924, 0.7376, 0.4932], ["O", 0.7701, 0.2361, 0.9264], ["Ti", 0.1418, 0.0964, 0.523], ["O", 0.2184, 0.3119, 0.7245], ["O", 0.6472, 0.1827, 0.4634], ["O", 0.349, 0.8938, 0.7908], ["O", 0.3029, 0.751, 0.5475], ["O", 0.9595, 0.5474, 0.7865], ["Ti", 0.6136, 0.7749, 0.673], ["Nd", 0.4823, 0.006, 0.7409], ["Ti", 0.1406, 0.1505, 0.9208], ["O", 0.0025, 0.1817, 0.6488], ["O", 0.3735, 0.8556, 0.4628], ["O", 0.8024, 0.9786, 0.9513], ["O", 0.0164, 0.7312, 0.8553], ["Nd", 0.9214, 0.8789, 0.8963], ["O", 0.6097, 0.0975, 0.9744], ["Nd", 0.7854, 0.5337, 0.7306], ["O", 0.8348, 0.3026, 0.6011], ["Ti", 0.9315, 0.3283, 0.6586], ["O", 0.2443, 0.9732, 0.5447], ["O", 0.5853, 0.256, 0.5459], ["Ti", 0.6854, 0.0898, 0.825], ["Ti", 0.09, 0.6223, 0.6651], ["O", 0.1055, 0.0509, 0.7958], ["O", 0.0367, 0.2866, 0.9294], ["O", 0.2767, 0.5247, 0.8644], ["Ti", 0.4236, 0.5931, 0.7098], ["O", 0.3505, 0.1378, 0.7842], ["O", 0.5347, 0.876, 0.5439], ["Ti", 0.758, 0.006, 0.6865], ["O", 0.0403, 0.07, 0.8801], ["O", 0.6499, 0.7445, 0.6201], ["Nd", 0.1179, 0.6103, 0.9092], ["O", 0.8902, 0.9311, 0.6155], ["O", 0.8099, 0.4732, 0.6566], ["Ti", 0.2406, 0.3982, 0.6779], ["O", 0.1129, 0.7912, 0.6923], ["O", 0.703, 0.0953, 0.7292], ["O", 0.5857, 0.7076, 0.8097], ["O", 0.2518, 0.777, 0.8893], ["O", 0.425, 0.3394, 0.464], ["O", 0.7958, 0.3849, 0.7904], ["O", 0.6072, 0.2109, 0.7923], ["Ti", 0.6474, 0.1787, 0.5959], ["O", 0.9406, 0.8062, 0.7672], ["O", 0.7604, 0.4965, 0.935], ["O", 0.487, 0.8351, 0.8747]]}, "definitions": "The barrier for holes is the channel's valence edge less the insulator's, and that for electrons is the insulator's conduction edge less the channel's. By our own rule, the glass's valence edge passes over one filled level for every 20 anions, which in oxides usually puts it 0.2 to 0.7 eV under the highest, and with nitrogen can put it further. Its conduction edge passes over up to as many empty levels that are spread over fewer than ten atoms.", "run_times": ["r²SCAN and HSE06 on the channel's crystal in our DFT code (8 atoms): 15 s on 16 vCPUs (AMD EPYC).", "melt, quench and vibrations of the glass with PET-MAD, 6 runs (116 atoms): 944 to 1,471 s each on 4 vCPUs (Intel Xeon).", "r²SCAN relaxation of the glass in our DFT code, 6 runs (116 atoms): 334 to 1,720 s each on 16 vCPUs (AMD EPYC, Intel Xeon).", "levels of the glass in our DFT code, once with HSE06 and twice with dielectric-dependent PBE0, 6 runs (116 atoms): 330 to 519 s each on 16 vCPUs (AMD EPYC).", "melt and quench of the insulator on the channel with PET-MAD, 10 runs (216 atoms): 492 to 1,669 s each on 16 vCPUs (AMD EPYC, Intel Xeon).", "r²SCAN relaxation of the stack in our DFT code, 10 runs (216 atoms): 190 to 323 s each on 16 vCPUs (AMD EPYC, Intel Xeon)."]}